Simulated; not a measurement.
{"formula": "SrYAuSe3", "space_group": "Cmcm", "property": "electric field gradients and quadrupole couplings", "method": {"name": "r²SCAN+rVV10", "program": "dft", "known_error": "These runs use's own PAW data, which differ from the ground state's."}, "notes": ["The gradients are for atoms at rest. Vzz is the tensor's principal value of largest size. A coupling is the size of eQVzz/h, for the isotope's tabulated quadrupole moment Q (Stone, IAEA, INDC(NDS)-0833, 2021). A site's number counts its element's sites in the structure's order.", "Spin–orbit coupling is left out, which can move the gradients at and beside Au. In our tests it moved some heavy elements' by next to nothing, and Bi's in Bi₂Se₃ by over half.", "The remaining notes are on the crystal's structure and ground state.", "The gap in r²SCAN+rVV10 is typically 20 to 30% too narrow, by our tests."], "caution": "Some of these results are doubtful; see the notes after them.", "values": {"sites": {"Sr": {"Vzz_1e21_V_per_m2": -1.77, "asymmetry": 0.86, "isotope": "87Sr", "quadrupole_coupling_size_MHz": 13.0, "highest_NQR_line_MHz": 2.03}, "Y": {"Vzz_1e21_V_per_m2": 2.69, "asymmetry": 0.4}, "Au": {"Vzz_1e21_V_per_m2": 10.1, "asymmetry": 0.81, "Vzz_axis": "along a", "isotope": "197Au", "quadrupole_coupling_size_MHz": 133, "highest_NQR_line_MHz": 73.5}, "Se1": {"Vzz_1e21_V_per_m2": -13.1, "asymmetry": 0.22}, "Se2": {"Vzz_1e21_V_per_m2": 19.7, "asymmetry": 0.08}}}, "structure": {"cell": {"a": 4.124, "b": 13.713, "c": 10.616}, "sites": [["Sr", "4c", 0, 0.2426, 0.25], ["Y", "4a", 0, 0, 0], ["Au", "4c", 0, 0.5334, 0.25], ["Se", "4c", 0, 0.9109, 0.25], ["Se", "8f", 0, 0.3566, 0.5533]], "relaxed_in": "r²SCAN+rVV10", "starting_structure": "a calculated one from the Alexandria database"}, "ground_state": {"method": "r²SCAN+rVV10", "program": "dft", "energy_above_hull_meV_per_atom": 50, "magnetic_order": "none"}, "notes_on_the_results": {"notes": ["By Löwdin's projections in the DFT code, Au's d orbitals hold 9.72 electrons, and dxy + dx²−y² − (dxz + dyz)/2 − dz² is −0.01, with z along the axis of Vzz. These counts move charge from anions to cations, so they compare only between sites with like neighbours, and to about 0.03 electron. A positive imbalance makes Vzz more positive, but uneven p orbitals, which aren't counted, often outweigh it.", "The gradient at Au is less sure than the known error says. Those of linear gold(I) were 11 to 38% too small, and those of square-planar gold(III) up to 1.9 mm/s off, most of all where the measured one is near zero.", "Where the asymmetry is near 1, Vzz's sign and axis say little."]}, "run_times": {"this_property": ["r²SCAN+rVV10 single point with electric field gradients (12 atoms, 144 k-points): 28 s on 4 vCPUs (Intel Xeon).", "r²SCAN+rVV10 single point (12 atoms, 144 k-points): 34 s on 4 vCPUs (AMD EPYC).", "Together these used 4.1 vCPU-minutes."]}}